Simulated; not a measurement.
{"formula": "BaPt2Ge", "space_group": "Pnma", "property": "orbital make-up of the electronic states", "method": {"name": "r²SCAN, with Löwdin's projections of the states", "program": "our DFT code", "known_error": "In our tests on 61 crystals, our DFT code and VASP agreed within 0.05 eV on a centre and 1 point on a share nine times in ten, but another choice of orbitals often changes a share by 10 to 60% of itself, and typically moves a centre by 0.1 eV, or by 0.3 for an early metal's d and 0.7 for a metal's p."}, "notes": ["Our DFT code projects the states on free atoms' orbitals, made orthogonal by Löwdin's method, and our own script averages over energy, so counts and shares are approximate.", "A shell's centre is the mean energy of the middle 80% of its filled states, over all its element's atoms, and its marks are the means around their 10% and 90% points. Its count includes its share of the bonds, so a formally empty shell has one too.", "Energies are from the Fermi level, and states are counted down to −12 eV, or −17 for Ba 5p, Ge 4s and Ge 4p. A shell may have gaps between its marks, so its centre is a mean and needn't be a level. Weight in a distant band can pull a mark far out, and the centre too.", "Densities of states are of both spins, and are converged to about 5%, except beside narrow peaks and in dips. Those at the Fermi level are averaged over about 0.1 eV, so beside a steep edge they take in its tail.", "The rest of the states lies in shells that aren't named, such as most elements' outer s, or in no orbital, as between the atoms. Most metals' empty p shells aren't projected on, so their neighbours' counts and shares take in part of that weight.", "The empty d shell of Ba is projected on for the shares, and not for the counts.", "The d shell of Ba is wide enough to take in part of the neighbours' states, so its weight at the Fermi level can be too high.", "These states are calculated without spin–orbit coupling, which would split Ba 5p and Pt 5d."], "values": {"filled_shells": {"Ba 5p": {"electrons_per_atom": 6.0, "centre_eV": -13.53, "lower_mark_eV": -13.8, "upper_mark_eV": -12.7}, "Pt 5d": {"electrons_per_atom": 9.2, "centre_eV": -3.19, "lower_mark_eV": -4.9, "upper_mark_eV": -1.8}, "Ge 4s": {"electrons_per_atom": 1.5, "centre_eV": -9.26, "lower_mark_eV": -10.7, "upper_mark_eV": -2.7}, "Ge 4p": {"electrons_per_atom": 2.9, "centre_eV": -4.03, "lower_mark_eV": -6.4, "upper_mark_eV": -0.8}}, "states_at_the_fermi_level_per_eV_per_atom": 0.43, "mean_states_per_eV_per_atom_in_ranges_from_the_fermi_level": {"−1.5 to 0 eV": 0.36, "−0.3 to 0 eV": 0.27, "0 to 0.3 eV": 0.47, "0 to 1.5 eV": 0.49}, "shares_at_the_fermi_level_percent": {"Ge 4p": 32, "Pt 5d": 26, "Ba 5d": 23, "Ge 4s": 2, "the rest": 17}, "states_at_the_fermi_level_per_eV_per_atom_of_its_element": {"Ba 5d": 0.4, "Pt 5d": 0.23, "Ge 4s": 0.038, "Ge 4p": 0.55}}, "structure": {"cell": {"a": 7.441, "b": 4.457, "c": 11.062}, "sites": [["Ba", "4c", 0.1415, 0.25, 0.1242], ["Pt", "4c", 0.1616, 0.25, 0.4244], ["Pt", "4c", 0.1674, 0.25, 0.8002], ["Ge", "4c", 0.4794, 0.25, 0.8828]], "relaxed_in": "r²SCAN", "starting_structure": "a calculated one from the Open Quantum Materials Database"}, "ground_state": {"method": "r²SCAN", "program": "our DFT code", "energy_above_hull_meV_per_atom": 10, "magnetic_order": "none"}, "notes_on_the_results": {"notes": ["Within 1.5 eV of the Fermi level the density of states, per eV and atom and averaged over about 0.1 eV, is highest (0.73) at the lower end of that range. Within 1.5 eV of the Fermi level it is lowest (0.20) at −0.25 eV."]}, "run_times": {"this_property": ["Our DFT code, r²SCAN single point with density of states, 2 runs (16 atoms, 160 k-points, 810-point k-mesh for the density of states): 97 s to 3.5 min each on 16 vCPUs (Intel Xeon).", "Of these, the runs added for the analysis of the shells (methods run: r²SCAN) used 57 vCPU-minutes.", "Of these, the runs added for the analysis of the Fermi level (methods run: r²SCAN) used 26 vCPU-minutes.", "A calculation may also rest on runs that weren't added for it."]}}